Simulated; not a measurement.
{"formula": "KCoFe(PO4)2", "space_group": "P2_1/c", "property": "refractive index and optical absorption", "method": {"name": "r²SCAN+U by independent particles, moved to HSE06's gap, without excitons, local fields, phonons or spin–orbit coupling", "program": "dft", "known_error": "We have no test on magnets, and in our tests on 54 other crystals with direct gaps over 1.2 eV, it missed the refractive index measured below the gap by 3% on average."}, "notes": ["In a magnet one shift for all transitions is crude, and those within an ion's own shell, which colour many such crystals, are missing.", "The onsets share the error of HSE06's gap. In our tests on 44 magnetic insulators of 3d metals, HSE06 missed the measured gap, mostly an edge of absorption, by 0.7 eV on average, and was usually too wide.", "Coordinates of k are in the reciprocal axes of the conventional cell.", "The remaining notes are on the crystal's structure and ground state.", "In our tests on oxides, the gap in r²SCAN with a U missed measured ones by 0.5 eV on average, and was about as often too wide as too narrow.", "r²SCAN+U can choose the wrong magnetic order, or give one to a crystal that really has none."], "caution": "The crystal's structure or ground state is in some doubt; see the notes after the results.", "values": {"refractive_index_at_long_wavelengths": 1.71, "electronic_permittivity": 2.94, "refractive_index_at_589_nm": 1.75, "refractive_index_at_589_nm_by_polarisation": {"nearly perpendicular to the bc plane": 1.73, "along b": 1.75, "at 4° from c": 1.77}, "birefringence_at_long_wavelengths": 0.034, "birefringence_at_589_nm": 0.045, "abbe_number": 24, "onset_of_direct_absorption_at_1_per_μm_eV": 3.65, "onset_above_band_gap_eV": 0.65, "onset_of_direct_absorption_at_10_per_μm_eV": 4.07, "direct_absorption_at_589_nm_per_μm": 0, "efficiency_of_an_ideal_solar_cell_0.5_μm_thick_by_direct_absorption_percent": 0.6}, "structure": {"cell": {"a": 5.172, "b": 14.474, "c": 9.308, "beta": 104.92}, "sites": [["K", "4e", 0.1721, 0.1754, 0.3182], ["Co", "4e", 0.2481, 0.0485, 0.9675], ["Fe", "4e", 0.2266, 0.6284, 0.8826], ["P", "4e", 0.2545, 0.6729, 0.5388], ["P", "4e", 0.3082, 0.0071, 0.6773], ["O", "4e", 0.06, 0.0482, 0.7224], ["O", "4e", 0.0894, 0.5862, 0.471], ["O", "4e", 0.1149, 0.7442, 0.9454], ["O", "4e", 0.2241, 0.5803, 0.0853], ["O", "4e", 0.2306, 0.6896, 0.6975], ["O", "4e", 0.4152, 0.0799, 0.5866], ["O", "4e", 0.4529, 0.167, 0.9653], ["O", "4e", 0.4933, 0.0142, 0.1742]], "relaxed_in": "r²SCAN+U (U = 2.3 eV on Co and 2.5 eV on Fe)", "starting_structure": "a calculated one from the Materials Project"}, "ground_state": {"method": "r²SCAN+U", "program": "dft", "energy_above_hull_meV_per_atom": 0, "magnetic_order": "ferrimagnetic", "kind_of_order_is_decided_in_this_method": false}, "notes_on_the_results": {"notes": ["Every transition is moved up by 1.05 eV, which makes the least direct gap 3.53 eV, as in HSE06. The band gap in HSE06 is 3.00 eV, and without a phonon or the flip of a spin nothing is absorbed between the two.", "The transition across r²SCAN+U's least direct gap, at the zone-boundary point k = (0.5, 0, 0), is forbidden or nearly so: its Kane energy 2|p|²/m is under 0.01 eV. No transition at that point up to 3.0 eV higher has a mean Kane energy of 1 eV.", "Some polarisation reaches 1 per μm at 3.57 eV, and at 3.95 eV all of them do, a spread of 0.38 eV. The first polarisation lies at 30° from c and the last at 3° from a, 49° apart. In between, the strongest absorption falls back to 1.2 per μm, at 3.62 eV.", "Up to 11 eV, the mean ε₂, smoothed by 0.1 eV, has peaks of 1.7 at 4.3 eV, 1.0 at 5.8 eV and 0.94 at 6.8 eV.", "Sunlight (AM1.5G) offers 1.9 mA/cm² above the band gap of 3.00 eV, of which a film 500 nm thick on a mirror, with no reflection at its front, absorbs 0.3 by direct transitions. With only the radiative loss of a perfect absorber with that gap, a film's efficiency would be 0.6%.", "The remaining notes are on the crystal's structure and ground state.", "The magnetic order is undecided, since the lowest states are too close to rank with confidence.", "The gap depends on the order: in r²SCAN+U and on the same k-points, another state, with opposed spins and no net moment, has a gap that is 0.16 eV wider."]}, "run_times": {"this_property": ["HSE06 single point with band energies (52 atoms, 12 k-points, bands at 7 k-points, spin-polarised): 2.0 min on 32 vCPUs (AMD EPYC).", "r²SCAN+U single point with independent-particle optics (52 atoms, 64 k-points, 392 bands, k·p interpolation between the k-points, spin-polarised): 4.6 min on 16 vCPUs (AMD EPYC).", "r²SCAN+U single point with independent-particle optics (52 atoms, 64 k-points, 1 k-point for the optics, 112 empty bands, spin-polarised): 6.7 min on 16 vCPUs (AMD EPYC).", "Together these used 4.1 vCPU-hours."]}}